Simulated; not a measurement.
{"formula": "TiOCl", "space_group": "Pmmn", "property": "band gap", "method": {"name": "HSE06, without phonons or spin–orbit coupling", "program": "dft", "known_error": "In our tests on seven magnetic oxides of Ti or V, HSE06's gap was 0.9 to 2.2 eV wider than the measured one."}, "notes": ["Whether the gap is direct is judged in the zone of the magnetic cell, which is twice as large as the crystal's primitive cell and folds its bands.", "HSE06 can hold up moments and open a false gap in a compound that is really a metal, as many with one d electron or a mixed valence are.", "The remaining notes are on the crystal's structure and ground state.", "r²SCAN+U+rVV10 can choose the wrong magnetic order, or give one to a crystal that really has none.", "A U can give moments to a compound with one d electron that really has none, as it does the metal SrVO₃, and VO₂, whose ions really pair."], "structure": {"origin_choice": 2, "cell": {"a": 3.414, "b": 3.774, "c": 7.973}, "sites": [["Ti", "2a", 0.25, 0.25, 0.1204], ["O", "2b", 0.25, 0.75, 0.0549], ["Cl", "2b", 0.25, 0.75, 0.6654]], "relaxed_in": "r²SCAN+U+rVV10 (U = 1.4 eV on Ti)", "starting_structure": "a measured one from the Crystallography Open Database"}, "values": {"band_gap_eV": 2.33, "gap_type": "indirect", "least_direct_gap_eV": 2.39, "sizes_of_the_largest_moments_within_atomic_spheres_μB": {"Ti": 0.68}}, "measured": ["The measured optical gap is 2 eV, at an unstated temperature, by optical spectroscopy, taken here to be of the form with space group Pmmn (quoted by Hoinkis et al., arXiv:cond-mat/0506203, 2005).", "A measured optical gap includes the effect of vibrations, which usually narrow it, by as much as 1 eV in the widest gaps. The exciton's binding lowers it too, and only some calculations include that. It can lie above a calculated one where the gap is indirect or forbidden, or where it is read from a Tauc plot, which depends on the kind of transition that is assumed.", "Measured: band gap 2.0 eV (orthorhombic FeOCl type, optical spectroscopy).", "Measured: band gap 1.8 eV (bulk).", "Measured: optical gap 2.0 eV (at an unstated temperature, by optical spectroscopy)."], "ground_state": {"method": "r²SCAN+U+rVV10", "program": "dft", "energy_above_hull_meV_per_atom": 0, "band_gap_eV": 1.39, "magnetic_order": "antiferromagnetic"}, "run_times": {"this_property": ["HSE06 single point with band energies (12 atoms, 36 k-points, bands at 6 k-points, spin-polarised): 42 s on 16 vCPUs (AMD EPYC)."]}}